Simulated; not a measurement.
{"formula": "Ag2Se", "space_group": "Cmcm", "property": "electric field gradients and quadrupole couplings", "method": {"name": "r²SCAN", "program": "dft", "known_error": "In our tests on 74 crystals, 83 quadrupole couplings of various elements lay typically 10% from the measured ones, and within 25% four times in five, though small ones can be far off."}, "notes": ["The gradients are for atoms at rest. Vzz is the tensor's principal value of largest size. A site's number counts its element's sites in the structure's order.", "The remaining notes are on the crystal's structure and ground state.", "A crystal with this formula and space group has been made, but this one began from another, predicted structure, and needn't have the same arrangement of atoms.", "r²SCAN puts Cu's and Ag's filled d levels too high, so such a compound's gap is typically 0.6 to 1.1 eV too narrow, and can close."], "values": {"sites": {"Ag1": {"Vzz_1e21_V_per_m2": -15.9, "asymmetry": 0.1, "Vzz_axis": "towards a neighbouring Se"}, "Ag2": {"Vzz_1e21_V_per_m2": 12.0, "asymmetry": 0.73, "Vzz_axis": "along c"}, "Se": {"Vzz_1e21_V_per_m2": 8.59, "asymmetry": 0.25}}}, "structure": {"cell": {"a": 4.706, "b": 7.779, "c": 7.507}, "sites": [["Ag", "4a", 0, 0, 0], ["Ag", "4c", 0, 0.4323, 0.25], ["Se", "4c", 0, 0.783, 0.25]], "relaxed_in": "r²SCAN", "starting_structure": "a calculated one from the Open Quantum Materials Database"}, "ground_state": {"method": "r²SCAN", "program": "dft", "energy_above_hull_meV_per_atom": 18, "magnetic_order": "none"}, "notes_on_the_results": {"notes": ["By Löwdin's projections, Ag1's d orbitals hold 9.87 electrons, and dxy + dx²−y² − (dxz + dyz)/2 − dz² is +0.10, with z along the axis of Vzz; Ag2's d orbitals hold 9.89 electrons, and dxy + dx²−y² − (dxz + dyz)/2 − dz² is −0.01, with z along the axis of Vzz. These counts move charge from anions to cations, so they compare only between sites with like neighbours, and to about 0.03 electron. A positive imbalance makes Vzz more positive, but uneven p orbitals, which aren't counted, often outweigh it.", "The remaining notes are on the crystal's structure and ground state.", "The crystal lies 18 meV per atom above another structure of this formula, a measured one (COD 2230972) in space group P2_12_12_1."]}, "run_times": {"this_property": ["r²SCAN single point with electric field gradients (6 atoms, 288 k-points): 11 s on 4 vCPUs (Intel Xeon).", "r²SCAN single point (6 atoms, 288 k-points): 18 s on 4 vCPUs (Intel Xeon).", "Together these used 1.9 vCPU-minutes."]}}